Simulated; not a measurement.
{"formula": "BiInS2", "space_group": "R3m", "property": "relaxed structure and formation energy", "method": {"name": "r²SCAN+rVV10", "program": "dft", "known_error": "On layered crystals in our tests, it missed measured formation enthalpies by 0.08 eV per atom and volumes by 1.9% on average. Its competing phases and elements may have used any of our builds. Put on one zero, their energies agreed within 0.13 meV per atom in nine of ten, but about one magnetic run in fifty ended in another state."}, "notes": ["A learned potential took the relaxation's first steps, and DFT finished it. No distortion of lower symmetry was looked for, except any that an order of spins or orbitals brings, so the crystal may be unstable against one.", "The values with spin–orbit coupling rest on a further run, with no atom moved. All the others leave it out. In our tests on four compounds of Pb, formation energies lay 0.12 eV per atom below measured enthalpies on average without the coupling, and 0.03 below with it.", "The hull is built from a list of measured and predicted phases of these elements, in the same method. Most of those were relaxed by a learned potential and then loosely by DFT, which in a few left the potential's cell as it was.", "Without spin–orbit coupling, which lowers free atoms of Tl, Pb, Bi and Po, the cohesive energy is too high.", "A label such as S1 counts that element's sites, in the structure's order.", "The formation energy is relative to rhombohedral Bi, fcc In and orthorhombic S₈.", "Its two gaps alone don't show whether spin–orbit coupling has inverted the bands.", "Without spin–orbit coupling, the gap in r²SCAN+rVV10 of a compound of Pb, Bi or Po can be far wider than the real one, as it is in PbTe and Bi₂Te₃.", "With spin–orbit coupling a gap in r²SCAN+rVV10 is usually too narrow, unless the bands are inverted, so it needn't be nearer the real one than the gap without."], "structure": {"cell": {"a": 4.005, "c": 23.126}, "sites": [["Bi", "3a", 0, 0, 0], ["In", "3a", 0, 0, 0.1786], ["S", "3a", 0, 0, 0.3982], ["S", "3a", 0, 0, 0.5892]], "relaxed_in": "r²SCAN+rVV10", "before_relaxation": {"source": "a calculated one from the Alexandria database", "space_group": "R3m", "cell": {"a": 4.069, "c": 23.19}, "sites": [["Bi", "3a", 0, 0, 0], ["In", "3a", 0, 0, 0.1781], ["S", "3a", 0, 0, 0.3983], ["S", "3a", 0, 0, 0.5906]]}}, "values": {"formation_energy_eV_per_atom": -0.401, "energy_above_hull_meV_per_atom": 181, "cohesive_energy_eV_per_atom": 3.24, "band_gap_eV": 0.82, "gap_is_direct": true, "least_direct_gap_eV": 0.82, "density_g_per_cm3": 6.02, "volume_Å3_per_atom": 26.77, "magnetic_order": "none", "formation_energy_with_spin_orbit_eV_per_atom": -0.322, "band_gap_with_spin_orbit_eV": 0.19, "least_direct_gap_with_spin_orbit_eV": 0.19, "dimensions_of_bonding": 2, "is_polar": true, "nearest_neighbours_Å": {"Bi–S": 2.76, "In–S": 2.92}, "neighbours": {"Bi": "6 S (3 at 2.76 and 3 at 2.93 Å) [BiS₆ octahedron, angles 86 to 93°]", "In": "6 S (3 at 2.92 and 3 at 3.50 Å)", "S1": "3 Bi at 2.76 Å and 3 In at 3.50 Å", "S2": "3 In at 2.92 Å and 3 Bi at 2.93 Å"}, "lowest_mixture_of_other_formulas": [{"formula": "Bi3In4S10", "space_group": "P1", "share_of_atoms": 0.531, "formation_energy_eV_per_atom": -0.64, "structure_is_from": "the Materials Project"}, {"formula": "In2S3", "space_group": "I4_1/amd", "share_of_atoms": 0.312, "formation_energy_eV_per_atom": -0.772, "structure_is_from": "the Materials Project"}, {"formula": "Bi", "share_of_atoms": 0.156}], "energy_above_that_mixture_meV_per_atom": 181}, "notes_on_the_results": {"notes": ["Through its 6 S, Bi shares a face with 1 In, edges with 6 Bi and 3 In, and corners with 9 In. Through its 6 S, In shares a face with 1 Bi, edges with 3 Bi and 6 In, and corners with 9 Bi.", "The strongest bonds, judged by their lengths, form layers, and the shortest contact between those is In–S at 3.50 Å.", "Another structure of this formula, one from Alexandria in space group P2_1/m, lies 151 meV per atom below the crystal. That structure has a formation energy of −0.552 eV per atom and 26.4 Å³ per atom, and is listed with 8 atoms in its primitive cell. On its own mesh of k-points, that structure's gap is zero in r²SCAN+rVV10.", "No moments survive from a start with parallel spins.", "The band gap is direct, at Γ."]}, "run_times": {"relaxation_and_ground_state": ["The learned potential PET-MAD, first guess at the structure, which DFT may not use (4 atoms): 14 s on 4 vCPUs (AMD EPYC).", "r²SCAN+rVV10 single point, 2 runs (4 atoms): 5 s (108 k-points) and 6 s (100 k-points, spin-polarised) on 4 vCPUs (AMD EPYC).", "r²SCAN+rVV10 relaxation, 2 runs (4 atoms): 15 s (196 k-points, 8 steps) and 16 s (432 k-points, 6 steps) on 4 vCPUs (AMD EPYC).", "r²SCAN+rVV10 single point with band energies, 3 runs (4 atoms, 256 k-points): from 5 s (bands at 15 k-points) to 9 s (bands at 150 k-points) on 4 vCPUs (AMD EPYC), summing to 20 s.", "r²SCAN+rVV10+SOC single point with band energies (4 atoms, 108 k-points, bands at 9 k-points): 8 s on 4 vCPUs (AMD EPYC).", "r²SCAN+rVV10+SOC single point with band energies (4 atoms, 108 k-points, with a search for the band edges over many further k-points): 7 s on 16 vCPUs (AMD EPYC).", "Together these used 7.5 vCPU-minutes."]}}